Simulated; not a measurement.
{"fragment": "CH2CNHCH2", "formula": "C3H5N", "face": "Co(0001)", "about": "Part of a network of reactions for the thermal atomic layer deposition of Co on itself. The slab was cut from the crystal at rev-vdW-DF2's lattice (a = 2.478, c = 4.003 Å), and is 6.0 Å thick, with its lowest 50% of atoms held. It's a magnet in rev-vdW-DF2, with up to 1.7 μB on an atom, and the learned potentials that proposed its structures take no spin. In rev-vdW-DF2's tests of this slab with Cl, CO and an adatom, a finer k-mesh than the energies' moved an energy of adsorption by up to 0.02 eV (1.2%), a wider cell (where the site was the same) by 0.01 eV (0.7%), and more held layers by 0.02 eV (0.9%), where the percentages are of those energies' mean size. r²SCAN+rVV10 makes the clean slab a stronger magnet than rev-vdW-DF2 does (1.80 μB an atom against 1.67), and can stand apart on it: counted from CH₄ and H₂, it puts a C atom 0.67 eV higher, against at most 0.13 on the pure metals without spin.", "method": "Plane-wave PAW DFT. rev-vdW-DF2 made the structures and vibrations, from starts that learned potentials proposed, and r²SCAN+rVV10, optB88-vdW and RPBE are single points on those structures. optB88-vdW is close kin to rev-vdW-DF2, so their agreement shows little, and RPBE has no dispersion, so it binds large fragments too weakly. A star marks what is adsorbed. Each fragment is alone in its cell on a clean face, where a film that grows is crowded and rough. Energies are electronic, with no zero-point energy unless they say so. The slab is Co64, with its lowest 32 atoms held, in a cell of 0.85 nm² by 22.5 Å, with a dipole correction. Its k-mesh is 2×2 shifted for structures and 3×3 shifted for energies, which are extrapolated from a Gaussian smearing of 0.2 eV. Each energy had a search for lower electronic states. rev-vdW-DF2's also tested for a magnet, and the other methods have spin only where it found one. Free molecules and solids were relaxed in rev-vdW-DF2 too, in cells and meshes of their own, and each method has one cutoff for them and the slab. Atoms count as bonded within 1.22 times the sum of their covalent radii plus 0.1 Å, and hollows of different stacking aren't told apart. Wavenumbers are with the slab held still, so by the reduced mass the stretch of a bond to one of its atoms is too low, by up to about half where that atom is much the lighter.", "search": "The learned potential PET-MAD relaxed 112 starts, which were made by docking it at random sites. It then tried 64 changes to the lowest. Another learned potential relaxed 144 more starts. DFT relaxed 5 of the proposed structures.", "known_errors": ["Against 9 binding energies of H, O and small molecules on Ru, Rh and Ir, derived from measurements, the mean absolute error was 0.33 eV (29% of the mean size) in rev-vdW-DF2, 0.49 (43%) in r²SCAN+rVV10, 0.33 (29%) in optB88-vdW and 0.29 (25%) in RPBE. In rev-vdW-DF2, all of them were too strong. RPBE's error is mostly that of NH₃ and two alkanes, which it binds too weakly or not at all. In rev-vdW-DF2, 7 differences between them of over 0.2 eV (0.61 on average) were 25% off, and 100% had the right sign. So rev-vdW-DF2 missed our pass mark (0.2 eV and 25%, with differences under 50% off and 85% right in sign). Trends between faces are barely tested. No measured case had a halogen, a precursor or a large ligand, or was on Mo or a compound.", "A random 75 early fragments were searched again, about three times as hard and from another seed. In rev-vdW-DF2 that found a state over 0.1 eV lower (3% of a mean formation energy) in 6 of them, by at most 0.8 eV. The larger ones among them had had about 50 to 65 starts on PET-MAD, where later ones have 112."], "first_starts_that_became_something_else_on_PET-MAD": {"CH2NHCCH* + H*": 2, "cyclo[C(CH2)CH2NH]*": 1, "CCH2NHC* + 2 H*": 1}, "formation_energy_eV": {"reaction": "3 CH4(g) + NH3(g) → CH2CNHCH2* + 5 H2(g)", "rev-vdW-DF2": 3.17, "r²SCAN+rVV10": 3.67, "optB88-vdW": 3.29, "RPBE": 5.03, "range": "1.86 eV, 49% of their mean size (0.50 eV without RPBE)", "signs": "agree"}, "in_rev-vdW-DF2": {"bonded": "C to 1 Co; C to 3 Co (×2); N to 1 Co", "bonds_to_the_slab_Å": {"C1–Co(s)": [2.07], "C4–Co(s)": [1.92, 2.18, 2.33], "N5–Co(s)": [2.03], "C7–Co(s)": [2.06, 2.23, 2.3]}, "own_bonds_Å": {"C1–H2": 1.1, "C1–H3": 1.09, "C1–C4": 1.43, "C4–N5": 1.41, "N5–H6": 1.03, "N5–C7": 1.45, "C7–H8": 1.13, "C7–H9": 1.1}, "bader_charge_e": -0.65, "bader_charges_e": {"C1": -0.17, "H2": 0.01, "H3": 0.03, "C4": 0.07, "N5": -1.09, "H6": 0.39, "C7": 0.02, "H8": 0.04, "H9": 0.05}, "work_function_eV": {"clean": 5.21, "with_it": 4.12}, "d_band_centre_of_the_bonded_atoms_when_clean_eV": -1.39, "moment_of_the_cell_μB": {"clean": 106.89, "with_it": 104.99}, "largest_move_of_a_slab_atom_Å": 0.1, "wavenumbers_cm-1": "115 169 182 281 297 327 392 473 507 564 636 659 839 875 986 1042 1123 1159 1214 1317 1385 1418 2609 2935 2944 3024 3338", "poses_and_their_eV_above_it_on_the_structures_mesh": [["C to 1 Co; C to 3 Co (×2); N to 1 Co", 0.0], ["C to 1 Co; C to 2 Co (×2); N to 1 Co", 0.3], ["C to 1 Co (×2); C to 3 Co; N to 1 Co", 0.32]], "structure_Å": "C1 0.00 0.00 2.08; H2 -0.01 0.86 2.77; H3 0.81 -0.71 2.29; C4 -1.23 -0.52 1.58; N5 -2.41 0.12 2.00; H6 -2.35 0.85 2.72; C7 -3.72 -0.40 1.68; H8 -3.78 -1.50 1.96; H9 -4.50 0.14 2.25; Co(s) -0.05 0.52 0.08; Co(s) -1.31 -1.68 0.06; Co(s) -2.58 0.57 0.03; Co(s) -3.85 -1.64 0.03; Co(s) -5.05 0.51 0.04"}, "run_times": ["a search for a fragment's poses with the learned potential PET-MAD (73 atoms): 420 s on 16 vCPUs (AMD EPYC).", "relaxations with a learned potential, and not DFT (73 atoms): 23 s on one shared H100.", "rev-vdW-DF2 relaxation of a slab, 6 runs (64 to 73 atoms): 82 to 430 s each on 16 vCPUs (AMD EPYC, Intel Xeon).", "rev-vdW-DF2 single point on a slab, with a search for lower electronic states, 3 runs (64 to 73 atoms): 138 to 294 s each on 16 vCPUs (AMD EPYC, Intel Xeon).", "r²SCAN+rVV10 single point on a slab, with a search for lower electronic states, 2 runs (64 to 73 atoms): 241 to 281 s each on 16 vCPUs (AMD EPYC).", "optB88-vdW single point on a slab, with a search for lower electronic states, 2 runs (64 to 73 atoms): 121 to 277 s each on 16 vCPUs (AMD EPYC, Intel Xeon).", "RPBE single point on a slab, with a search for lower electronic states, 2 runs (64 to 73 atoms): 124 to 289 s each on 16 vCPUs (AMD EPYC, Intel Xeon).", "rev-vdW-DF2 force constants of an adsorbate by finite differences in the DFT code, 2 runs (73 atoms): 816 to 2,802 s each on 16 vCPUs (Intel Xeon)."]}